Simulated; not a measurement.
{"formula": "Li6CuB4O10", "space_group": "P1", "property": "Bader charges", "method": {"name": "r²SCAN+U (U = 3 eV on Cu), with Bader's analysis of the density", "program": "our DFT code", "known_error": "In our tests on over 100 crystals, our DFT code's and VASP's mean charges of an element differed by 0.01 e in the median, and by about 0.3 e at most, in perchlorates, where our DFT code's match a calculation with all the electrons."}, "notes": ["Sites are numbered by element in the order of the structure's list, and are given only where an element's atoms differ by 0.05 e or more.", "A Bader charge is not an oxidation state: in a salt it's usually smaller, and in an alloy it also counts how the atoms share the space.", "Our own script averages the atoms' charges, and gives any maximum of the density on a bond between two like atoms of a non-metal or metalloid to those atoms.", "The remaining notes are on the crystal's structure and ground state.", "A real form can lie above another if it is made at high pressure or temperature. DFT can also misrank two forms, as r²SCAN puts rutile above anatase, and hcp Co above bcc.", "In our tests on ten oxides and oxychlorides of divalent Cu, the gap in r²SCAN with a U missed measured ones by 0.4 eV on average, and was from 1.0 too narrow to 0.4 too wide.", "r²SCAN+U can choose the wrong magnetic order, or give one to a crystal that really has none."], "caution": "The crystal's structure or ground state is in some doubt; see the notes after the results.", "structure": {"cell": {"a": 4.686, "b": 6.258, "c": 7.197, "alpha": 81.04, "beta": 71.47, "gamma": 76.8}, "sites": [["Li", "1a", 0, 0, 0], ["Li", "1a", 0.0276, 0.5992, 0.1902], ["Li", "1a", 0.0774, 0.4656, 0.9032], ["Li", "1a", 0.5834, 0.2602, 0.8424], ["Li", "1a", 0.6536, 0.7747, 0.7814], ["Li", "1a", 0.8763, 0.4618, 0.5643], ["Cu", "1a", 0.8849, 0.9559, 0.4022], ["B", "1a", 0.2654, 0.1665, 0.6192], ["B", "1a", 0.3531, 0.6468, 0.5502], ["B", "1a", 0.4142, 0.2374, 0.2392], ["B", "1a", 0.5211, 0.7457, 0.1774], ["O", "1a", 0.0217, 0.2272, 0.777], ["O", "1a", 0.0479, 0.717, 0.5711], ["O", "1a", 0.2084, 0.244, 0.4356], ["O", "1a", 0.2319, 0.8382, 0.172], ["O", "1a", 0.3021, 0.3455, 0.0933], ["O", "1a", 0.4602, 0.552, 0.7029], ["O", "1a", 0.5414, 0.0523, 0.6359], ["O", "1a", 0.5767, 0.6596, 0.3627], ["O", "1a", 0.7053, 0.1284, 0.213], ["O", "1a", 0.7724, 0.7207, 0.0185]], "relaxed_in": "r²SCAN+U (U = 3 eV on Cu)", "starting_structure": "a measured one from the Crystallography Open Database"}, "values": {"mean_charges_e": {"Li": 0.9, "Cu": 1.22, "B": 2.41, "O": -1.63}, "charges_of_unlike_sites_e": {"O1": -1.68, "O2": -1.57, "O3": -1.67, "O4": -1.58, "O5": -1.66, "O6": -1.67, "O7": -1.56, "O8": -1.67, "O9": -1.52, "O10": -1.67}, "mean_basin_volumes_Å3": {"Li": 3.1, "Cu": 10.2, "B": 1.5, "O": 15.9}}, "ground_state": {"method": "r²SCAN+U", "program": "our DFT code", "energy_above_hull_meV_per_atom": 38, "magnetic_order": "ferromagnetic", "kind_of_order_is_decided_in_this_method": false}, "notes_on_the_results": {"notes": ["The remaining notes are on the crystal's structure and ground state.", "The crystal's relaxation moved far from the starting structure.", "Another structure of this formula, one from the Materials Project in space group P-1, lies 32 meV per atom below the crystal.", "The magnetic order is undecided, since the lowest states are too close to rank with confidence."]}, "run_times": {"this_property": ["Our DFT code, r²SCAN+U single point with Bader charges (21 atoms, 224 k-points, spin-polarised): 76 s on 16 vCPUs (AMD EPYC)."]}}